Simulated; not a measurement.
{"material": "amorphous Nb₀.₈Ta₀.₂O₂.₅ on 4H-SiC", "family": "amorphous insulators on GaN and silicon carbide", "design": {"channel": "4H-SiC", "host": "Nb", "guest": "Ta", "share": 0.2, "nitrogen": 0}, "what": "one cell of amorphous Nb₀.₈Ta₀.₂O₂.₅", "formula": "Nb24Ta6O75", "method": "Quenched from the melt with the learned potential PET-MAD, which also gave the vibrations, and relaxed with its cell in r²SCAN (our DFT code). The gap with vibrations is from one snapshot, so its difference from the gap at rest is noisy. A gap is at Γ. It passes over one filled level for every 20 anions, and up to as many empty ones that are spread over fewer than ten atoms. Our DFT code is version 0.2.0, and VASP is version 6.6.1, in our patched build r10. PET-MAD gives forces in two ways, as the gradient of its energy and by a quicker direct prediction, which needn't agree with it. This cell was quenched with the gradient, and the glasses in the method's own check against measurements with the direct forces. The optical permittivity is from r²SCAN in VASP.", "check_against_measurements": {"summary": "Barriers for holes were compared with 18 photoemission values from three groups, mostly of simple oxides on GaN. A change of insulator within one group's values was 0.63 eV off, against 1.03 eV for predicting no change, but among the metal oxides alone it was hardly better than predicting no change. Barriers for electrons failed the same check (1.6 eV off, no better than no change), and oxynitrides, the interface's own dipole and the other properties are unchecked.", "properties": {"barrier for holes": {"bar": "missed, with an error in a change of 0.63 eV, where 0.5 was allowed and predicting no change gives 1.03", "least_change_taken_as_resolved": "0.65 eV"}}, "failed": {"barrier for electrons": "an error in a change of 1.63 eV, against a bar of 0.50 and 1.60 for predicting no change"}}, "known_limit": "Against 12 measured cases on GaN and SiC, ten of this method's conduction edges were within about 0.8 eV, as often high as low. MgO's was about 3 eV too low, and that of an oxide of Al and Ti 1.5 eV too high. So a change in the barrier for electrons between insulators was no better than predicting none.", "caveats": ["By our own rule, a cell is partly crystallised if its cations' strongest Bragg peak is over half a perfect crystal's. Glassy ones have 0.15 to 0.4 of it, and some lie between.", "The hybrid's gaps of these glasses can miss those of real films by about 2 eV either way. Silica's is 9.9 eV against a measured 8.9 (Afanas'ev and Stesmans, 2000), and MgO's barriers on GaN are 2.3 eV for holes and 0.1 for electrons, against a measured 1.2 and 2.8 (Supardan and colleagues, 2019)."], "quench_ps": 14.7, "partly_crystallised": false, "density_g_cm3": 4.208, "optical_permittivity_zz": 3.787, "gap_ev": {"r2scan": 3.53, "hse06": 4.551, "dielectric_dependent_pbe0": 5.443, "dielectric_dependent_pbe0_with_vibrations": 5.109}, "cations": {"Nb": {"anions_around": 5.083, "median_bond_angstrom": 1.923}, "Ta": {"anions_around": 5.333, "median_bond_angstrom": 1.976}}, "largest_force_left_ev_angstrom": 0.032, "structure_from_learned_potential": {"lattice_angstrom": [[12.199, 0.0, 0.0], [0.0, 12.199, 0.0], [0.0, 0.0, 12.199]], "sites_fractional": [["O", 0.2811, 0.568, 0.635], ["O", 0.7563, 0.3727, 0.7674], ["O", 0.0977, 0.2451, 0.3782], ["O", 0.7027, 0.0786, 0.601], ["O", 0.9028, 0.5553, 0.9111], ["O", 0.6461, 0.8605, 0.4002], ["Nb", 0.2081, 0.4491, 0.1199], ["Nb", 0.5477, 0.1414, 0.219], ["Ta", 0.5995, 0.5938, 0.0842], ["Nb", 0.9931, 0.3653, 0.3447], ["Nb", 0.1542, 0.1853, 0.5371], ["Nb", 0.1928, 0.5744, 0.3608], ["Nb", 0.7952, 0.8723, 0.3616], ["O", 0.0245, 0.1055, 0.5532], ["O", 0.5078, 0.4261, 0.4399], ["O", 0.6885, 0.7572, 0.8876], ["Nb", 0.771, 0.8434, 0.8118], ["O", 0.8815, 0.9745, 0.7038], ["O", 0.2553, 0.1328, 0.4329], ["Ta", 0.072, 0.8369, 0.2633], ["O", 0.2236, 0.4133, 0.7737], ["O", 0.689, 0.9901, 0.0403], ["O", 0.6935, 0.6614, 0.1759], ["Nb", 0.8709, 0.0659, 0.5945], ["O", 0.9902, 0.9191, 0.1465], ["O", 0.4843, 0.0569, 0.7266], ["O", 0.7874, 0.9165, 0.2185], ["O", 0.083, 0.1437, 0.1783], ["O", 0.3876, 0.5482, 0.8237], ["O", 0.6847, 0.5288, 0.9802], ["O", 0.847, 0.5113, 0.1452], ["Nb", 0.8368, 0.4527, 0.0096], ["O", 0.3146, 0.3801, 0.22], ["Ta", 0.0145, 0.2144, 0.0513], ["O", 0.0855, 0.1617, 0.9409], ["O", 0.4956, 0.2799, 0.2787], ["O", 0.6941, 0.4993, 0.3556], ["O", 0.8589, 0.9006, 0.9429], ["Nb", 0.3786, 0.1708, 0.7121], ["O", 0.6852, 0.1372, 0.2463], ["O", 0.4278, 0.756, 0.7947], ["O", 0.156, 0.3309, 0.5845], ["O", 0.4864, 0.0122, 0.2756], ["Nb", 0.1679, 0.6955, 0.0694], ["O", 0.2391, 0.1271, 0.6547], ["O", 0.2807, 0.771, 0.9766], ["O", 0.8609, 0.2171, 0.6518], ["Nb", 0.9939, 0.6588, 0.8428], ["O", 0.6697, 0.9785, 0.8201], ["O", 0.5857, 0.6622, 0.4587], ["Nb", 0.5888, 0.047, 0.9503], ["O", 0.6885, 0.8452, 0.6696], ["O", 0.4208, 0.7365, 0.5716], ["Ta", 0.4415, 0.4236, 0.2927], ["O", 0.1227, 0.9744, 0.333], ["O", 0.796, 0.7104, 0.3678], ["O", 0.2929, 0.0578, 0.2085], ["O", 0.954, 0.8327, 0.3552], ["O", 0.8873, 0.1131, 0.0603], ["O", 0.4055, 0.8196, 0.3487], ["Nb", 0.8561, 0.3668, 0.6227], ["O", 0.6265, 0.1774, 0.8623], ["O", 0.4999, 0.6825, 0.0114], ["O", 0.1186, 0.4627, 0.2742], ["O", 0.4365, 0.8615, 0.1093], ["O", 0.1426, 0.5529, 0.0114], ["Nb", 0.6093, 0.5183, 0.5038], ["Nb", 0.8008, 0.5802, 0.2924], ["Nb", 0.4238, 0.7991, 0.9417], ["O", 0.8958, 0.7468, 0.7697], ["O", 0.1499, 0.7196, 0.3553], ["O", 0.84, 0.9827, 0.4623], ["Nb", 0.509, 0.8054, 0.461], ["O", 0.5165, 0.3877, 0.8644], ["O", 0.1203, 0.3358, 0.0927], ["Nb", 0.175, 0.1088, 0.2925], ["O", 0.0683, 0.7424, 0.9417], ["Nb", 0.3659, 0.9126, 0.2243], ["O", 0.3411, 0.5355, 0.367], ["O", 0.4322, 0.2725, 0.6299], ["O", 0.5183, 0.5001, 0.1814], ["Nb", 0.859, 0.9668, 0.0792], ["O", 0.0472, 0.7152, 0.1597], ["O", 0.7377, 0.4622, 0.5701], ["Nb", 0.3538, 0.4029, 0.8642], ["O", 0.3554, 0.2431, 0.8462], ["O", 0.2426, 0.6045, 0.1804], ["O", 0.9262, 0.5178, 0.3496], ["O", 0.1324, 0.526, 0.4942], ["O", 0.9823, 0.4362, 0.6683], ["O", 0.906, 0.3394, 0.4762], ["Ta", 0.1465, 0.4771, 0.6515], ["O", 0.5127, 0.9316, 0.5501], ["O", 0.725, 0.3341, 0.0035], ["O", 0.3214, 0.4213, 0.0091], ["Nb", 0.4085, 0.6313, 0.6884], ["Ta", 0.6098, 0.9806, 0.6642], ["Nb", 0.6548, 0.3254, 0.869], ["O", 0.5295, 0.5501, 0.6397], ["O", 0.4712, 0.9467, 0.9236], ["O", 0.2253, 0.8378, 0.1849], ["O", 0.5239, 0.1383, 0.0626], ["O", 0.9294, 0.3077, 0.2323], ["O", 0.0903, 0.6005, 0.7407], ["O", 0.9373, 0.3431, 0.9899]]}, "structure_after_r2scan": {"lattice_angstrom": [[12.292, -0.04, -0.059], [-0.04, 12.246, 0.017], [-0.059, 0.017, 11.837]], "sites_fractional": [["O", 0.2856, 0.563, 0.6338], ["O", 0.7682, 0.3831, 0.7977], ["O", 0.0941, 0.2437, 0.3772], ["O", 0.6985, 0.0843, 0.5923], ["O", 0.906, 0.5633, 0.8979], ["O", 0.649, 0.8618, 0.403], ["Nb", 0.2072, 0.448, 0.1081], ["Nb", 0.5404, 0.1374, 0.229], ["Ta", 0.5959, 0.5862, 0.0755], ["Nb", 0.9972, 0.3681, 0.3426], ["Nb", 0.1513, 0.1884, 0.5387], ["Nb", 0.1964, 0.5749, 0.3564], ["Nb", 0.7972, 0.8712, 0.3662], ["O", 0.0203, 0.1137, 0.5593], ["O", 0.5114, 0.4261, 0.4409], ["O", 0.6949, 0.7449, 0.8682], ["Nb", 0.7712, 0.8415, 0.7985], ["O", 0.8762, 0.9846, 0.7081], ["O", 0.255, 0.1396, 0.4316], ["Ta", 0.0727, 0.8357, 0.2697], ["O", 0.2208, 0.4148, 0.7787], ["O", 0.6903, 0.9827, 0.0414], ["O", 0.6903, 0.653, 0.1688], ["Nb", 0.867, 0.0753, 0.5956], ["O", 0.9912, 0.9169, 0.1475], ["O", 0.4915, 0.0791, 0.7237], ["O", 0.7907, 0.9138, 0.2194], ["O", 0.0829, 0.1438, 0.1717], ["O", 0.402, 0.5337, 0.8231], ["O", 0.6804, 0.5193, 0.9695], ["O", 0.8536, 0.5191, 0.1325], ["Nb", 0.8383, 0.4567, 0.9944], ["O", 0.3077, 0.3797, 0.2218], ["Ta", 0.0088, 0.2154, 0.0432], ["O", 0.0722, 0.1616, 0.9272], ["O", 0.487, 0.2767, 0.2823], ["O", 0.7009, 0.4966, 0.3525], ["O", 0.8559, 0.8955, 0.9383], ["Nb", 0.3694, 0.1731, 0.7344], ["O", 0.6756, 0.1333, 0.2639], ["O", 0.4246, 0.7494, 0.7923], ["O", 0.1543, 0.3309, 0.5863], ["O", 0.4783, 0.0085, 0.2881], ["Nb", 0.1652, 0.6986, 0.068], ["O", 0.241, 0.1281, 0.6582], ["O", 0.281, 0.7696, 0.9752], ["O", 0.8505, 0.2239, 0.6592], ["Nb", 0.9962, 0.668, 0.8319], ["O", 0.665, 0.9715, 0.8159], ["O", 0.5875, 0.6611, 0.4514], ["Nb", 0.5919, 0.0439, 0.9515], ["O", 0.6898, 0.8527, 0.6527], ["O", 0.4278, 0.7303, 0.5682], ["Ta", 0.4369, 0.4213, 0.2916], ["O", 0.1279, 0.9744, 0.3348], ["O", 0.7983, 0.7093, 0.3634], ["O", 0.2928, 0.058, 0.204], ["O", 0.9571, 0.8334, 0.3644], ["O", 0.8853, 0.1106, 0.0582], ["O", 0.403, 0.8116, 0.3457], ["Nb", 0.8599, 0.3723, 0.6288], ["O", 0.6484, 0.1711, 0.8724], ["O", 0.5052, 0.6874, 0.0068], ["O", 0.1174, 0.4629, 0.2698], ["O", 0.4355, 0.8649, 0.1081], ["O", 0.1409, 0.5568, 0.0043], ["Nb", 0.6153, 0.5193, 0.5001], ["Nb", 0.8053, 0.5797, 0.2858], ["Nb", 0.4225, 0.8011, 0.9401], ["O", 0.9013, 0.7554, 0.7528], ["O", 0.1547, 0.7206, 0.3603], ["O", 0.8422, 0.9873, 0.4625], ["Nb", 0.5107, 0.8043, 0.4584], ["O", 0.517, 0.3647, 0.8846], ["O", 0.1182, 0.3351, 0.0828], ["Nb", 0.1764, 0.1093, 0.2883], ["O", 0.0669, 0.7494, 0.9395], ["Nb", 0.3618, 0.9116, 0.225], ["O", 0.3422, 0.5352, 0.3702], ["O", 0.4011, 0.3114, 0.6923], ["O", 0.5128, 0.4945, 0.1756], ["Nb", 0.8614, 0.9635, 0.0769], ["O", 0.0466, 0.714, 0.1633], ["O", 0.7401, 0.4619, 0.5788], ["Nb", 0.3611, 0.3889, 0.8536], ["O", 0.3398, 0.2177, 0.8768], ["O", 0.2419, 0.6035, 0.1788], ["O", 0.9286, 0.5192, 0.3476], ["O", 0.1326, 0.5216, 0.4909], ["O", 0.9867, 0.4399, 0.6788], ["O", 0.9117, 0.3451, 0.4818], ["Ta", 0.1467, 0.4796, 0.6538], ["O", 0.5041, 0.9314, 0.5498], ["O", 0.7284, 0.333, 0.0264], ["O", 0.3187, 0.4169, 0.0027], ["Nb", 0.4133, 0.6243, 0.6877], ["Ta", 0.6075, 0.9868, 0.6583], ["Nb", 0.6618, 0.3213, 0.8883], ["O", 0.5372, 0.5507, 0.6381], ["O", 0.4705, 0.9462, 0.9147], ["O", 0.2224, 0.8378, 0.1813], ["O", 0.526, 0.131, 0.0672], ["O", 0.9307, 0.3116, 0.2276], ["O", 0.0965, 0.6116, 0.7322], ["O", 0.9344, 0.3445, 0.9794]]}, "run_times": ["r²SCAN and HSE06 on the channel's crystal in our DFT code (8 atoms): 8 s on 16 vCPUs (Intel Xeon).", "melt and quench of the insulator on the channel with PET-MAD, 10 runs (271 atoms): 1,265 to 3,935 s each on 16 vCPUs (AMD EPYC).", "r²SCAN relaxation of the stack in our DFT code, 10 runs (367 atoms): 213 to 912 s each on 16 vCPUs (AMD EPYC, Intel Xeon).", "melt, quench and vibrations of the glass with PET-MAD, on its energy's gradient, 6 runs (105 atoms): 2,993 to 3,252 s each on 4 vCPUs (AMD EPYC).", "r²SCAN relaxation of the glass in our DFT code, 6 runs (105 atoms): 166 to 667 s each on 16 vCPUs (AMD EPYC, Intel Xeon).", "levels of the glass in our DFT code, once with HSE06 and twice with dielectric-dependent PBE0, 6 runs (105 atoms): 359 to 580 s each on 16 vCPUs (AMD EPYC, Intel Xeon)."]}